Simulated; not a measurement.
{"material": "amorphous Al₇₇Y₁₂K₁₁ oxide", "nominal_atomic_percent": {"Al": 32.22, "K": 4.6, "O": 58.16, "Y": 5.02}, "how_its_cells_were_made": "The learned potential PET-MAD-S 1.6 cooled 6 melts of about 100 atoms (starting temperature 3100 to 3900 K) at 68 to 86 K/ps, with its pressure corrected to DFT's, to 45% of their starting temperature, and then to 300 K in a few ps. VASP, in r²SCAN+rVV10 without spin, then relaxed each glass's atoms and volume at 0 K. Springs kept the hot anions from pairing. So fast a quench leaves more disorder than a real glass has, and the composition may really crystallise or unmix.", "cell": "Number 5 of 6. One cell's values scatter about the glass's.", "atoms_in_the_cell": {"Al": 33, "K": 4, "O": 59, "Y": 5}, "structure": {"method": "A learned potential's quench, last relaxed in r²SCAN+rVV10 by our DFT code.", "cubic_cell_side_angstrom": 10.777, "positions_angstrom": {"Al": [[7.2, 3.1, 6.35], [2.92, 4.17, 3.5], [6.97, 10.04, 2.75], [1.07, 4.51, 5.96], [9.91, 0.04, 2.32], [6.39, 5.95, 7.26], [8.36, 0.28, 5.2], [10.71, 7.04, 6.44], [6.61, 5.57, 10.58], [0.92, 5.01, 8.65], [1.82, 2.27, 9.37], [7.23, 1.75, 8.81], [3.66, 10.68, 9.48], [9.85, 1.54, 10.5], [0.76, 10.29, 10.34], [2.1, 8.91, 7.68], [3.35, 6.43, 7.88], [2.87, 7.48, 2.58], [5.57, 4.37, 2.22], [10.37, 2.25, 6.88], [5.77, 7.48, 1.82], [9.11, 10.51, 7.92], [6.92, 6.74, 4.05], [10.22, 7.94, 9.06], [4.2, 3.83, 6.18], [2.55, 1.22, 6.89], [7.84, 8.15, 6.56], [9.74, 5.81, 0.49], [3.21, 8.23, 10.71], [6.11, 2.33, 3.91], [9.9, 6.75, 3.89], [1.19, 1.91, 4.19], [0.09, 7.97, 1.51]], "K": [[9.45, 3.7, 3.15], [4.85, 9.25, 5.48], [3.27, 0.87, 1.93], [2.08, 4.99, 0.77]], "O": [[7.48, 9.78, 5.96], [0.93, 8.9, 9.08], [4.41, 3.32, 3.02], [7.13, 10.15, 1.01], [10.71, 9.78, 1.09], [6.93, 7.51, 8.03], [10.01, 0.11, 9.44], [4.61, 5.27, 7.23], [6.21, 2.64, 7.73], [5.96, 0.71, 3.1], [7.58, 1.88, 5.02], [2.2, 0.84, 5.23], [6.55, 8.37, 3.15], [0.9, 8.52, 6.46], [3.12, 6.82, 9.6], [9.77, 0.47, 6.37], [2.94, 5.8, 2.97], [2.93, 10.51, 7.81], [3.46, 7.99, 7.19], [10.46, 6.17, 2.04], [0.26, 2.89, 5.32], [0.25, 5.86, 5.09], [1.08, 1.68, 7.82], [6.5, 5.09, 8.94], [9.26, 7.57, 5.6], [6.55, 7.24, 0.3], [0.01, 4.0, 7.46], [5.33, 4.55, 0.5], [2.5, 9.99, 10.65], [5.8, 6.01, 2.84], [6.5, 7.03, 5.7], [8.67, 2.48, 7.44], [9.32, 1.39, 1.38], [4.69, 9.31, 9.78], [8.22, 5.07, 0.17], [6.9, 3.25, 2.58], [5.65, 3.4, 5.29], [9.86, 7.53, 10.73], [9.08, 8.78, 8.04], [8.56, 10.51, 3.47], [10.57, 8.33, 3.28], [2.72, 4.15, 5.26], [7.65, 4.79, 6.69], [0.35, 0.58, 3.43], [10.66, 4.86, 10.1], [0.84, 1.51, 10.61], [10.37, 6.47, 8.11], [2.26, 3.95, 9.27], [3.64, 2.53, 7.18], [2.8, 8.74, 3.75], [4.19, 7.98, 1.45], [8.49, 2.47, 9.94], [7.51, 0.07, 8.56], [5.97, 1.79, 10.11], [1.84, 5.69, 7.25], [1.8, 7.71, 1.14], [3.4, 1.59, 9.75], [8.38, 6.02, 3.6], [1.71, 3.02, 2.97]], "Y": [[7.12, 1.64, 1.06], [1.11, 9.57, 4.57], [6.81, 9.02, 9.72], [8.75, 4.45, 8.66], [4.72, 3.38, 9.2]]}}, "density": {"method": "The volume that VASP's r²SCAN+rVV10 gave after the learned potential's quench.", "known_error": "It was 4% from the measured density (root mean square) in 45 oxide glasses and dense films.", "g_per_cm3": 3.23}, "thermal_conductivity": {"method": "Calculated by the harmonic theory of Allen and Feldman, in r²SCAN+rVV10 without spin, by our plane-wave PAW DFT code. That relaxed the cell's atoms again at its volume, to 0.003 eV/Å, and found its force constants by perturbation theory, at 500 eV and Γ. They were interpolated to 4×4×4 wavevectors, with the long-ranged forces of the Born charges. A mode's diffusivity sums its couplings to the others by the heat flux, and we gave that sum's delta function a Gaussian's standard deviation of 1.4 meV, which is four spacings of the lower half of the modes. The modes have Bose–Einstein statistics, and the structure is frozen at every temperature. Anharmonicity, the long free paths of sound waves, any electrons' heat and a film's interfaces are left out.", "known_error": "It usually reads low, and it failed its check on films. For about 55 bulk oxide glasses at room temperature, it gave a median 0.8 of the measured value, and 0.65 to 1.1 for eight in ten. About a quarter of those were measured as diffusivities, which we multiplied by our own heat capacities. For 19 oxide and nitride films the median was 0.8 too, but that range was 0.5 to 1.6, and it predicted the changes between one laboratory's films no better than assuming none. In–Zn and In–Ga–Zn oxides read 0.45 to 0.75, and no oxide of Hf or Zr could be checked. Other temperatures are nearly unchecked, and the cold values can be much lower still, as Si₃N₄'s was at 100 K.", "at_300_k_w_per_m_k": 1.05, "along_x_y_and_z_at_300_k_w_per_m_k": [0.923, 1.11, 1.13], "by_temperature_w_per_m_k": {"100 K": 0.453, "150 K": 0.677, "200 K": 0.843, "250 K": 0.965, "300 K": 1.05, "400 K": 1.17, "500 K": 1.24, "600 K": 1.28}}, "dielectric_response": {"method": "Perturbation theory in r²SCAN+rVV10 by our DFT code, on a shifted 2×2×2 mesh, with the ions' part from the harmonic modes at Γ. One soft mode can dominate that part in a cell.", "known_error": "These weren't themselves checked against measurements. In 356 oxide cells both constants were a median 2% above those of a method in VASP, whose static constant erred by about 25% against measured oxides. That one was 1.6 to 1.8 times too high for five of nine films with much La or Zr, and only 0.4 to 0.6 of the four highest measured constants, those of Nb₂O₅, SrTa₂O₆, LaLuO₃ and a bismuth borate.", "electronic_dielectric_constant": 2.81, "static_dielectric_constant": 8.29, "mean_born_charges_e": {"Al": 2.65, "K": 1.21, "O": -1.86, "Y": 3.5}}, "run_times": ["r²SCAN+rVV10 relaxation, perturbation theory with a field and Allen–Feldman sums in our DFT code (101 atoms): 342 s on 16 vCPUs (AMD EPYC)."]}